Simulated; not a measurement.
{"formula": "V5Ga", "space_group": "Cmmm", "property": "magnetic ground state among collinear orders", "method": {"name": "r²SCAN", "program": "dft", "known_error": "On metals of V to Ni other than oxides and halides in our tests, it told rightly whether a magnet has a net moment or is an antiferromagnet in 82 of 96, made strong magnets' net moments 14% too large on average, and gave moments to 13 of 22 that have no magnetic order. Its competing phases and elements may have used any of our builds. Put on one zero, their energies agreed within 0.13 meV per atom in nine of ten, but about one magnetic run in fifty ended in another state."}, "notes": ["The moments are spins alone, and a site's is that within a sphere whose radius is about 0.4 of its atom's shortest bond.", "A label such as V1 counts that element's sites, in the structure's order.", "Plain r²SCAN's moments in the antiferromagnetic metals that we tested were about right where the measured ones are large, but 1 to 2 μB too high where those are about 2 μB or less. Plain r²SCAN also gives moments, small or large, to many metals that have no magnetic order."], "caution": "Some of these results are doubtful; see the notes after them.", "structure": {"cell": {"a": 4.26, "b": 12.501, "c": 3.088}, "sites": [["V", "2a", 0, 0, 0], ["V", "4i", 0, 0.3246, 0], ["V", "4j", 0, 0.1624, 0.5], ["Ga", "2c", 0.5, 0, 0.5]], "relaxed_in": "r²SCAN", "starting_structure": "a calculated one from the Alexandria database"}, "values": {"magnetic_order": "antiferromagnetic", "kind_of_order_is_decided_in_this_method": true, "net_moment_μB_per_formula_unit": 0.0, "site_moments_μB": {"V1": [1.36, -1.36], "V2": [1.15, -1.15]}, "list_of_orders": [{"order": "the ground state's order (spins opposed in all of the V2–V2 pairs at 2.83 Å and all of the V1–V2 pairs at 3.06 Å)", "energy_meV_per_magnetic_atom": -41}, {"order": "spins opposed in none of the V2–V2 pairs at 2.83 Å and all of the V1–V2 pairs at 3.06 Å (0.3 to 1.0 μB on only 3/5 of the V)", "energy_meV_per_magnetic_atom": -5.5}, {"order": "spins opposed in all of the V2–V2 pairs at 2.83 Å and none of the V1–V2 pairs at 3.06 Å (0.3 μB on only 3/5 of the V)", "energy_meV_per_magnetic_atom": -1.5}, {"order": "no moments", "energy_meV_per_magnetic_atom": 0}]}, "ground_state": {"method": "r²SCAN", "program": "dft", "energy_above_hull_meV_per_atom": 25}, "notes_on_the_results": {"notes": ["By their coarse meshes of k-points, the list's energies can be several meV off.", "Spins are opposed in all of the V2–V2 pairs at 2.83 Å and in all of the V1–V2 pairs at 3.06 Å.", "This is the lowest state found from 22 collinear starts. The list's distances and energies, per magnetic atom, are from rougher runs with fewer k-points, on one structure close to the final one. With the two compared states relaxed and with the full k-points, this state lies 30 meV per magnetic atom below the state without moments. The list leaves out further states, from −1.2 up. The atoms that count as magnetic here are 3/5 of the V."]}}